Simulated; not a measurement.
{"formula": "BaAlTaO5", "space_group": "C2/c", "property": "infrared spectrum", "method": {"name": "r²SCAN, from the harmonic vibrations at Γ and the Born charges", "program": "dft", "known_error": "In our tests of r²SCAN on 200 measured infrared and Raman lines of 41 crystals, half of the frequencies were within 1.6% and nine in ten within 7%, soft ones worst, but no intensity was compared with a measurement."}, "notes": ["By symmetry, the optical modes are 9Ag + 12Bg, seen in Raman spectra alone; and 11Au + 13Bu, seen in infrared spectra alone.", "Only a few kinds of bond are examined in naming a mode's motion, so it may also stretch others.", "The lines are at their harmonic, transverse frequencies. Stability away from Γ wasn't calculated. Intensities are areas, averaged over directions and for a mole of the formula as it's written. A relative one has the largest as 100, and is null where symmetry forbids the line. Brackets give the direction of the field that is absorbed. Only the main shares of the kinetic energy are given.", "The values leave out spin–orbit coupling.", "The remaining notes are on the crystal's structure and ground state.", "In a wide-gap oxide of Ti, V, Nb, Ta, Mo or W, the gap in r²SCAN is typically 0 to 15% below the measured edge of absorption, by our tests."], "caution": "Some of these results are doubtful; see the notes after them.", "values": {"infrared_active_lines": 24, "strongest_line_cm-1": 552, "its_intensity_km_per_mol": 1568, "total_intensity_km_per_mol": 9452, "highest_polar_longitudinal_frequency_cm-1": 823, "lines": [{"frequency_cm-1": 55, "symmetry": "Bu (⊥ b)", "relative_intensity": 1, "raman_active": false, "kinetic_energy": "Ba 59%, Ta 31%"}, {"frequency_cm-1": 55, "symmetry": "Bg", "relative_intensity": null, "raman_active": true, "kinetic_energy": "Ba 86%"}, {"frequency_cm-1": 98, "symmetry": "Bg", "relative_intensity": null, "raman_active": true, "kinetic_energy": "O 74%, Ba 15%"}, {"frequency_cm-1": 116, "symmetry": "Bu (⊥ b)", "relative_intensity": 10, "raman_active": false, "kinetic_energy": "Ta 66%, Ba 19%"}, {"frequency_cm-1": 127, "symmetry": "Au (∥ b)", "relative_intensity": 0, "raman_active": false, "kinetic_energy": "Ta 74%, Ba 16%"}, {"frequency_cm-1": 134, "symmetry": "Ag", "relative_intensity": null, "raman_active": true, "kinetic_energy": "Ba 89%"}, {"frequency_cm-1": 143, "symmetry": "Bg", "relative_intensity": null, "raman_active": true, "kinetic_energy": "Ba 92%"}, {"frequency_cm-1": 151, "symmetry": "Bu (⊥ b)", "relative_intensity": 13, "raman_active": false, "kinetic_energy": "Ba 43%, Ta 28%, O 20%"}, {"frequency_cm-1": 180, "symmetry": "Bu (⊥ b)", "relative_intensity": 47, "raman_active": false, "kinetic_energy": "O 51%, Ta 37%"}, {"frequency_cm-1": 183, "symmetry": "Au (∥ b)", "relative_intensity": 2, "raman_active": false, "kinetic_energy": "Ta 45%, Ba 43%"}, {"frequency_cm-1": 223, "symmetry": "Au (∥ b)", "relative_intensity": 1, "raman_active": false, "kinetic_energy": "Ta 62%, O 34%"}, {"frequency_cm-1": 236, "symmetry": "Bg", "relative_intensity": null, "raman_active": true, "kinetic_energy": "O 91%"}, {"frequency_cm-1": 240, "symmetry": "Bu (⊥ b)", "relative_intensity": 2, "raman_active": false, "kinetic_energy": "O 79%"}, {"frequency_cm-1": 250, "symmetry": "Ag", "relative_intensity": null, "raman_active": true, "kinetic_energy": "O 77%"}, {"frequency_cm-1": 258, "symmetry": "Bu (⊥ b)", "relative_intensity": 42, "raman_active": false, "kinetic_energy": "O 73%, Ta 23%"}, {"frequency_cm-1": 270, "symmetry": "Au (∥ b)", "relative_intensity": 10, "raman_active": false, "kinetic_energy": "O 78%"}, {"frequency_cm-1": 281, "symmetry": "Bu (⊥ b)", "relative_intensity": 44, "raman_active": false, "kinetic_energy": "O 82%"}, {"frequency_cm-1": 283, "symmetry": "Ag", "relative_intensity": null, "raman_active": true, "kinetic_energy": "O 89%"}, {"frequency_cm-1": 298, "symmetry": "Bg", "relative_intensity": null, "raman_active": true, "kinetic_energy": "O 74%, Al 24%"}, {"frequency_cm-1": 316, "symmetry": "Au (∥ b)", "relative_intensity": 46, "raman_active": false, "kinetic_energy": "O 67%, Ta 22%"}, {"frequency_cm-1": 342, "symmetry": "Ag", "relative_intensity": null, "raman_active": true, "kinetic_energy": "O 99%"}, {"frequency_cm-1": 347, "symmetry": "Bu (⊥ b)", "relative_intensity": 1, "raman_active": false, "kinetic_energy": "O 85%"}, {"frequency_cm-1": 355, "symmetry": "Bg", "relative_intensity": null, "raman_active": true, "kinetic_energy": "O 65%, Al 34%"}, {"frequency_cm-1": 372, "symmetry": "Au (∥ b)", "relative_intensity": 26, "raman_active": false, "kinetic_energy": "O 86%"}, {"frequency_cm-1": 381, "symmetry": "Bg", "relative_intensity": null, "raman_active": true, "kinetic_energy": "O 85%"}, {"frequency_cm-1": 407, "symmetry": "Au (∥ b)", "relative_intensity": 8, "raman_active": false, "kinetic_energy": "O 83%, Ta 16%"}, {"frequency_cm-1": 416, "symmetry": "Bu (⊥ b)", "relative_intensity": 29, "raman_active": false, "kinetic_energy": "O 51%, Al 45%"}, {"frequency_cm-1": 433, "symmetry": "Ag", "relative_intensity": null, "raman_active": true, "kinetic_energy": "O 93%"}, {"frequency_cm-1": 441, "symmetry": "Au (∥ b)", "relative_intensity": 0, "raman_active": false, "kinetic_energy": "O 84%"}, {"frequency_cm-1": 473, "symmetry": "Ag", "relative_intensity": null, "raman_active": true, "kinetic_energy": "O 68%, Al 32%"}, {"frequency_cm-1": 485, "symmetry": "Au (∥ b)", "relative_intensity": 0, "raman_active": false, "kinetic_energy": "O 69%, Al 26%"}, {"frequency_cm-1": 487, "symmetry": "Bg", "relative_intensity": null, "raman_active": true, "kinetic_energy": "O 68%, Al 32%"}, {"frequency_cm-1": 494, "symmetry": "Bu (⊥ b)", "relative_intensity": 32, "raman_active": false, "kinetic_energy": "O 61%, Al 34%"}, {"frequency_cm-1": 517, "symmetry": "Ag", "relative_intensity": null, "raman_active": true, "kinetic_energy": "O 94%"}, {"frequency_cm-1": 525, "symmetry": "Bg", "relative_intensity": null, "raman_active": true, "kinetic_energy": "O 73%, Al 27%"}, {"frequency_cm-1": 552, "symmetry": "Bu (⊥ b)", "relative_intensity": 100, "raman_active": false, "kinetic_energy": "O 99%"}, {"frequency_cm-1": 629, "symmetry": "Bu (⊥ b)", "relative_intensity": 86, "raman_active": false, "kinetic_energy": "O 70%, Al 30%", "motion": "stretches Al–O"}, {"frequency_cm-1": 655, "symmetry": "Au (∥ b)", "relative_intensity": 80, "raman_active": false, "kinetic_energy": "O 63%, Al 37%", "motion": "stretches Al–O"}, {"frequency_cm-1": 660, "symmetry": "Bu (⊥ b)", "relative_intensity": 16, "raman_active": false, "kinetic_energy": "O 70%, Al 30%", "motion": "stretches Al–O"}, {"frequency_cm-1": 668, "symmetry": "Bg", "relative_intensity": null, "raman_active": true, "kinetic_energy": "O 80%, Al 20%", "motion": "stretches Al–O"}, {"frequency_cm-1": 682, "symmetry": "Bg", "relative_intensity": null, "raman_active": true, "kinetic_energy": "O 77%, Al 23%", "motion": "stretches Al–O"}, {"frequency_cm-1": 691, "symmetry": "Ag", "relative_intensity": null, "raman_active": true, "kinetic_energy": "O 72%, Al 28%", "motion": "stretches Al–O"}, {"frequency_cm-1": 737, "symmetry": "Au (∥ b)", "relative_intensity": 2, "raman_active": false, "kinetic_energy": "O 98%", "motion": "stretches Al–O"}, {"frequency_cm-1": 811, "symmetry": "Ag", "relative_intensity": null, "raman_active": true, "kinetic_energy": "O 100%", "motion": "stretches Al–O"}, {"frequency_cm-1": 923, "symmetry": "Bg", "relative_intensity": null, "raman_active": true, "kinetic_energy": "O 95%"}]}, "structure": {"cell": {"a": 7.047, "b": 9.353, "c": 7.521, "beta": 114.51}, "sites": [["Ba", "4e", 0, 0.3323, 0.25], ["Al", "4e", 0, 0.6897, 0.25], ["Ta", "4a", 0, 0, 0], ["O", "4e", 0, 0.056, 0.25], ["O", "8f", 0.0854, 0.1986, 0.6051], ["O", "8f", 0.2043, 0.4282, 0.8985]], "relaxed_in": "r²SCAN", "starting_structure": "a calculated one from the Alexandria database"}, "ground_state": {"method": "r²SCAN", "program": "dft", "energy_above_hull_meV_per_atom": 39, "magnetic_order": "none"}, "notes_on_the_results": {"notes": ["The second strongest line, at 629 cm⁻¹, is 86% as strong as the strongest, so a small error could make them change places.", "The Born charges, as means over directions and each element's atoms, are 2.68 for Ba, 3.14 for Al, 6.79 for Ta and −2.52 for O. A line's dipole needn't follow from the mean Born charges, since their principal values run from 5.66 to 8.34 for Ta and from −6.09 to −1.09 for O."]}, "run_times": {"this_property": ["r²SCAN DFPT Γ-point phonons, permittivity and Born charges with their ground state (16 atoms, 45 k-points, further k-points of its own for the field's response): 24 s on 16 vCPUs (AMD EPYC)."]}}